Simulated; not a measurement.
{"formula": "VAsTe", "space_group": "Immm", "property": "orbital make-up of the electronic states", "method": {"name": "r²SCAN, with Löwdin's projections of the states", "program": "our DFT code", "known_error": "In our tests on 61 crystals, our DFT code and VASP agreed within 0.05 eV on a centre and 1 point on a share nine times in ten, but another choice of orbitals often changes a share by 10 to 60% of itself, and typically moves a centre by 0.1 eV, or by 0.3 for an early metal's d and 0.7 for a metal's p."}, "notes": ["Our DFT code projects the states on free atoms' orbitals, made orthogonal by Löwdin's method, and our own script averages over energy, so counts and shares are approximate.", "A shell's centre is the mean energy of the middle 80% of its filled states, over all its element's atoms, and its marks are the means around their 10% and 90% points. Its count includes its share of the bonds, so a formally empty shell has one too.", "Energies are from the Fermi level, and states are counted down to −17 eV. A shell may have gaps between its marks, so its centre is a mean and needn't be a level. Weight in a distant band can pull a mark far out, and the centre too.", "Densities of states are of both spins, and are converged to about 5%, except beside narrow peaks and in dips. Those at the Fermi level are averaged over about 0.1 eV, so beside a steep edge they take in its tail.", "The rest of the states lies in shells that aren't named, such as most elements' outer s, or in no orbital, as between the atoms. Most metals' empty p shells aren't projected on, so their neighbours' counts and shares take in part of that weight.", "These states are calculated without spin–orbit coupling, which would split Te 5p.", "The remaining notes are on the crystal's structure and ground state.", "r²SCAN can give a metal moments that are too large, or that the real one lacks, and can choose the wrong order."], "caution": "The crystal's structure or ground state is in some doubt; see the notes after the results.", "values": {"filled_shells": {"V 3d": {"electrons_per_atom": 3.9, "centre_eV": -1.94, "lower_mark_eV": -5.0, "upper_mark_eV": -0.5}, "As 4s": {"electrons_per_atom": 1.8, "centre_eV": -10.87, "lower_mark_eV": -13.6, "upper_mark_eV": -4.6}, "As 4p": {"electrons_per_atom": 3.5, "centre_eV": -3.65, "lower_mark_eV": -7.7, "upper_mark_eV": -1.3}, "Te 5s": {"electrons_per_atom": 1.8, "centre_eV": -11.76, "lower_mark_eV": -13.1, "upper_mark_eV": -8.0}, "Te 5p": {"electrons_per_atom": 4.2, "centre_eV": -3.49, "lower_mark_eV": -6.2, "upper_mark_eV": -1.4}}, "states_at_the_fermi_level_per_eV_per_atom": 0.31, "mean_states_per_eV_per_atom_in_ranges_from_the_fermi_level": {"−1.5 to 0 eV": 0.56, "−0.3 to 0 eV": 0.31, "0 to 0.3 eV": 0.39, "0 to 1.5 eV": 0.76}, "shares_at_the_fermi_level_percent": {"V 3d": 53, "Te 5p": 24, "As 4p": 17, "As 4s": 3, "Te 5s": 1, "the rest": 3}, "states_at_the_fermi_level_per_eV_per_atom_of_its_element": {"V 3d": 0.49, "As 4s": 0.024, "As 4p": 0.15, "Te 5s": 0.008, "Te 5p": 0.22}}, "structure": {"cell": {"a": 3.514, "b": 5.503, "c": 12.402}, "sites": [["V", "4i", 0, 0, 0.3758], ["As", "4g", 0, 0.2752, 0], ["Te", "4j", 0.5, 0, 0.2046]], "relaxed_in": "r²SCAN", "starting_structure": "a calculated one from the Alexandria database"}, "ground_state": {"method": "r²SCAN", "program": "our DFT code", "energy_above_hull_meV_per_atom": 144, "magnetic_order": "antiferromagnetic"}, "notes_on_the_results": {"notes": ["Within 1.5 eV of the Fermi level the density of states, per eV and atom and averaged over about 0.1 eV, is highest (1.15) at +0.80 eV. Within 1.5 eV of the Fermi level it is lowest (0.26) at +0.50 eV.", "The remaining notes are on the crystal's structure and ground state.", "In its magnetic order, a distortion strains the crystal by up to 0.4% and shifts atoms by up to 0.04 Å, which is averaged out in the structure that is given."]}, "run_times": {"this_property": ["Our DFT code, r²SCAN single point with density of states (12 atoms, 11×11×11 k-mesh, 19×19×19 k-mesh for the density of states, spin-polarised): 6.3 min on 16 vCPUs (Intel Xeon)."]}}